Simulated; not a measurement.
{"formula": "SrAgGe2", "space_group": "P2_1/m", "property": "orbital make-up of the electronic states", "method": {"name": "r²SCAN, with Löwdin's projections of the states", "program": "our DFT code", "known_error": "In our tests on 61 crystals, our DFT code and VASP agreed within 0.05 eV on a centre and 1 point on a share nine times in ten, but another choice of orbitals often changes a share by 10 to 60% of itself, and typically moves a centre by 0.1 eV, or by 0.3 for an early metal's d and 0.7 for a metal's p."}, "notes": ["Our DFT code projects the states on free atoms' orbitals, made orthogonal by Löwdin's method, and our own script averages over energy, so counts and shares are approximate.", "A shell's centre is the mean energy of the middle 80% of its filled states, over all its element's atoms, and its marks are the means around their 10% and 90% points. Its count includes its share of the bonds, so a formally empty shell has one too.", "Energies are from the Fermi level, and states are counted down to −12 eV, or −17 for Ge 4s and Ge 4p. A shell may have gaps between its marks, so its centre is a mean and needn't be a level. Weight in a distant band can pull a mark far out, and the centre too.", "Densities of states are of both spins, and are converged to about 5%, except beside narrow peaks and in dips. Those at the Fermi level are averaged over about 0.1 eV, so beside a steep edge they take in its tail.", "The rest of the states lies in shells that aren't named, such as most elements' outer s, or in no orbital, as between the atoms. Most metals' empty p shells aren't projected on, so their neighbours' counts and shares take in part of that weight.", "The empty d shell of Sr is projected on for the shares, and not for the counts.", "The d shell of Sr is wide enough to take in part of the neighbours' states, so its weight at the Fermi level can be too high."], "values": {"filled_shells": {"Ag 4d": {"electrons_per_atom": 9.8, "centre_eV": -5.31, "lower_mark_eV": -6.0, "upper_mark_eV": -4.2}, "Ge 4s": {"electrons_per_atom": 1.5, "centre_eV": -8.71, "lower_mark_eV": -11.1, "upper_mark_eV": -3.4}, "Ge 4p": {"electrons_per_atom": 3.3, "centre_eV": -2.94, "lower_mark_eV": -7.2, "upper_mark_eV": -0.8}}, "states_at_the_fermi_level_per_eV_per_atom": 0.24, "mean_states_per_eV_per_atom_in_ranges_from_the_fermi_level": {"−1.5 to 0 eV": 0.36, "−0.3 to 0 eV": 0.22, "0 to 0.3 eV": 0.25, "0 to 1.5 eV": 0.28}, "shares_at_the_fermi_level_percent": {"Ge 4p": 53, "Sr 4d": 28, "Ge 4s": 6, "Ag 4d": 5, "the rest": 7}, "states_at_the_fermi_level_per_eV_per_atom_of_its_element": {"Sr 4d": 0.26, "Ag 4d": 0.052, "Ge 4s": 0.03, "Ge 4p": 0.25}}, "structure": {"cell": {"a": 4.704, "b": 4.078, "c": 9.768, "beta": 99.35}, "sites": [["Sr", "2e", 0.0692, 0.25, 0.1967], ["Ag", "2e", 0.4, 0.25, 0.6581], ["Ge", "2e", 0.4558, 0.25, 0.9268], ["Ge", "2e", 0.8386, 0.25, 0.518]], "relaxed_in": "r²SCAN", "starting_structure": "a calculated one from the Alexandria database"}, "ground_state": {"method": "r²SCAN", "program": "our DFT code", "energy_above_hull_meV_per_atom": 41, "magnetic_order": "none"}, "notes_on_the_results": {"notes": ["Within 1.5 eV of the Fermi level the density of states, per eV and atom and averaged over about 0.1 eV, is highest (0.55) at the lower end of that range. Within 1.5 eV of the Fermi level it is lowest (0.20) at −0.30 eV.", "The remaining notes are on the crystal's structure and ground state.", "Another structure of this formula, one from Alexandria in space group Pnma, lies 20 meV per atom below the crystal."]}, "run_times": {"this_property": ["Our DFT code, r²SCAN single point with density of states, 2 runs (8 atoms, 288 k-points, 1,568-point k-mesh for the density of states): 31 to 56 s each on 16 vCPUs.", "Of these, the runs added for the analysis of the shells (methods run: r²SCAN) used 8.3 vCPU-minutes.", "Of these, the runs added for the analysis of the Fermi level (methods run: r²SCAN) used 15 vCPU-minutes.", "A calculation may also rest on runs that weren't added for it."]}}